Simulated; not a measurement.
{"formula": "AgAuGa2Te4", "space_group": "I-4", "property": "Mössbauer parameters", "of": {"nucleus": "197Au"}, "method": {"name": "r²SCAN+rVV10", "program": "dft", "known_error": "Those of linear gold(I) were 11 to 38% too small, and those of square-planar gold(III) up to 1.9 mm/s off, most of all where the measured one is near zero."}, "notes": ["Spin–orbit coupling is left out, which can move the gradients at and beside Au and Te. In our tests it moved some heavy elements' by next to nothing, and Bi's in Bi₂Se₃ by over half.", "The remaining notes are on the crystal's structure and ground state.", "The ground state's two gaps alone don't show whether spin–orbit coupling has inverted the bands.", "r²SCAN+rVV10 puts Cu's and Ag's filled d levels too high, so such a compound's gap is typically 0.6 to 1.1 eV too narrow, and can close.", "With spin–orbit coupling a gap in r²SCAN+rVV10 is usually too narrow, unless the bands are inverted, so it needn't be nearer the real one than the gap without."], "values": {"sites": {"Au": {"isomer_shift_mm_per_s": null, "quadrupole_splitting_mm_per_s": 0.44, "Vzz_1e21_V_per_m2": 4.16, "asymmetry": 0, "Vzz_axis": "along c"}}}, "structure": {"cell": {"a": 6.271, "c": 12.132}, "sites": [["Ag", "2a", 0, 0, 0], ["Au", "2c", 0, 0.5, 0.25], ["Ga", "2b", 0, 0, 0.5], ["Ga", "2d", 0, 0.5, 0.75], ["Te", "8g", 0.2358, 0.2479, 0.6259]], "relaxed_in": "r²SCAN+rVV10", "starting_structure": "a calculated one from the Open Quantum Materials Database"}, "ground_state": {"method": "r²SCAN+rVV10", "program": "dft", "energy_above_hull_meV_per_atom": 21, "magnetic_order": "none"}, "notes_on_the_results": {"notes": ["The parameters are for atoms at rest. Velocities are for the γ ray of 77.3 keV. The splitting has the sign of eQVzz, for the ground level's tabulated quadrupole moment Q of +547 mb (Stone, IAEA, INDC(NDS)-0833, 2021).", "At Au the isomer shift comes out as −0.86 mm/s.", "By Löwdin's projections in the DFT code, Au's d orbitals hold 9.81 electrons, and dxy + dx²−y² − (dxz + dyz)/2 − dz² is 0.00, with z along the axis of Vzz. These counts move charge from anions to cations, so they compare only between sites with like neighbours, and to about 0.03 electron. A positive imbalance makes Vzz more positive, but uneven p orbitals, which aren't counted, often outweigh it.", "The isomer shift is against a source in Pt, from the density at the nucleus by a straight line that is fitted to the measured shifts of 12 sites. It misses those by nearly a fifth of their range, so the shift isn't given as a value."]}, "run_times": {"this_property": ["r²SCAN+rVV10 single point with electric field gradients (8 atoms, 144 k-points): 24 s on 4 vCPUs (Intel Xeon).", "r²SCAN+rVV10 single point (8 atoms, 144 k-points): 38 s on 4 vCPUs (AMD EPYC).", "Together these used 4.1 vCPU-minutes."]}}